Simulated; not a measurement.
{"formula": "Ba3PbRhO6", "space_group": "R-3c", "property": "relaxed structure and formation energy", "method": {"name": "r²SCAN", "program": "dft", "known_error": "On oxides and halides in our tests, it missed measured formation enthalpies by 0.07 eV per atom and volumes by 1% on average. Its competing phases and elements may have used any of our builds. Put on one zero, their energies agreed within 0.13 meV per atom in nine of ten, but about one magnetic run in fifty ended in another state."}, "notes": ["A learned potential took the relaxation's first steps, and DFT finished it. No distortion of lower symmetry was looked for, except any that an order of spins or orbitals brings, so the crystal may be unstable against one.", "The values with spin–orbit coupling rest on a further run, with no atom moved. All the others leave it out. In our tests on four compounds of Pb, formation energies lay 0.12 eV per atom below measured enthalpies on average without the coupling, and 0.03 below with it.", "The hull is built from a list of measured and predicted phases of these elements, in the same method. Most of those were relaxed by a learned potential and then loosely by DFT, which in a few left the potential's cell as it was.", "In our tests the cohesive energies of 22 transition metals missed by 0.4 eV per atom on average, and a compound carries its elements' errors in proportion.", "Without spin–orbit coupling, which lowers free atoms of Tl, Pb, Bi and Po, the cohesive energy is too high.", "The states at the Fermi level are averaged over about 0.1 eV.", "The formation energy is relative to bcc Ba, fcc Pb, fcc Rh and O₂ molecules.", "Our list of phases has no other structure of this formula, so none was compared."], "structure": {"cell": {"a": 10.132, "c": 12.326}, "sites": [["Ba", "18e", 0.3639, 0, 0.25], ["Pb", "6a", 0, 0, 0.25], ["Rh", "6b", 0, 0, 0], ["O", "36f", 0.0168, 0.1688, 0.3979]], "relaxed_in": "r²SCAN", "before_relaxation": {"source": "a guess, made by putting other elements into another crystal's structure, and relaxing or resizing it with learned potentials", "space_group": "R-3c", "cell": {"a": 10.148, "c": 12.165}, "sites": [["Ba", "18e", 0.3658, 0, 0.25], ["Pb", "6a", 0, 0, 0.25], ["Rh", "6b", 0, 0, 0], ["O", "36f", 0.0178, 0.1694, 0.3942]]}}, "values": {"formation_energy_eV_per_atom": -2.136, "energy_above_hull_meV_per_atom": 3, "cohesive_energy_eV_per_atom": 4.99, "band_gap_eV": 0.0, "states_at_fermi_level_per_eV_per_atom": 0.32, "unenhanced_sommerfeld_coefficient_mJ_per_K2_per_mol_of_atoms": 0.75, "density_g_per_cm3": 7.44, "volume_Å3_per_atom": 16.6, "magnetic_order": "none", "formation_energy_with_spin_orbit_eV_per_atom": -2.114, "band_gap_with_spin_orbit_eV": 0.0, "states_at_fermi_level_with_spin_orbit_per_eV_per_atom": 0.32, "dimensions_of_bonding": 3, "is_polar": false, "nearest_neighbours_Å": {"Rh–O": 2.06, "Pb–O": 2.45, "Ba–O": 2.76}, "neighbours": {"Ba": "8 O at 2.76 to 2.82 Å", "Pb": "6 O at 2.45 Å [distorted PbO₆ trigonal prism]", "Rh": "6 O at 2.06 Å [RhO₆ octahedron, angles 87 to 93°]", "O": "1 Rh at 2.06 Å, 1 Pb at 2.45 Å (Rh–O–Pb 86°) and 4 Ba at 2.76 to 2.82 Å"}, "shortest_distances_of_other_pairs_Å": {"Pb–Rh": 3.08, "Ba–Rh": 3.39, "Ba–Pb": 3.69, "Ba–Ba": 3.83}, "lowest_mixture_of_other_formulas": [{"formula": "Ba5Rh2O9", "space_group": "P321", "share_of_atoms": 0.436, "formation_energy_eV_per_atom": -2.247, "structure_is_by_analogy": true}, {"formula": "BaPbO2", "space_group": "P2_1/c", "share_of_atoms": 0.345, "formation_energy_eV_per_atom": -2.096, "structure_is_from": "our own calculations"}, {"formula": "Ba9Rh8O24", "space_group": "R-3c", "share_of_atoms": 0.186, "formation_energy_eV_per_atom": -1.952, "structure_is_from": "the Materials Project"}, {"formula": "Ba2PbO4", "space_group": "I4/mmm", "share_of_atoms": 0.032, "formation_energy_eV_per_atom": -2.217, "structure_is_from": "the Materials Project"}], "energy_above_that_mixture_meV_per_atom": 3}, "notes_on_the_results": {"notes": ["Through its 8 O, Ba shares faces with 4 Ba and 2 Rh, edges with 4 Ba and 3 Pb, and corners with 4 Ba, 2 Pb and 2 Rh. Through its 6 O, Pb shares faces with 2 Rh, edges with 9 Ba, and corners with 6 Ba. Through its 6 O, Rh shares faces with 6 Ba and 2 Pb, and corners with 6 Ba.", "The relaxed crystal is itself among the listed phases, one built by analogy with a form of NaBa₃RhO₆.", "Weak moments appear on a coarse mesh of k-points, but not on the finest.", "Its Fermi level lies about 0.4 eV below a gap of about 1.7 eV, with 2 holes between them for every 22 atoms."]}, "run_times": {"relaxation_and_ground_state": ["The learned potential PET-MAD, first guess at the structure, which DFT may not use (22 atoms): 21 s on 4 vCPUs (Intel Xeon).", "r²SCAN single point, 2 runs (22 atoms): 16 s (108 k-points, light settings) and 31 s (32 k-points, spin-polarised) on 4 vCPUs (Intel Xeon).", "r²SCAN single point, 12 runs: from 6 s (22 atoms, 256 k-points) to 37 s (44 atoms, 54 k-points, spin-polarised, light settings) on 16 vCPUs, summing to 3.4 min.", "r²SCAN relaxation, 3 runs (22 atoms): from 10 s (108 k-points, 4 steps) to 23 s (108 k-points, spin-polarised, 6 steps) on 16 vCPUs (Intel Xeon), summing to 51 s.", "r²SCAN single point with band energies (22 atoms, 128 k-points, bands at 103 k-points): 19 s on 16 vCPUs (Intel Xeon).", "r²SCAN single point with density of states (22 atoms, 54 k-points, 432-point k-mesh for the density of states): 7 s on 16 vCPUs (AMD EPYC).", "r²SCAN+SOC single point with density of states (22 atoms, 54 k-points, 432-point k-mesh for the density of states): 43 s on 16 vCPUs (Intel Xeon).", "Together these used 91 vCPU-minutes."]}}